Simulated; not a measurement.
{"title": "The residual resistivity of amorphous Ta54Al36N10", "composition, at.%": {"Ta": 54.3, "Al": 35.7, "N": 10.0}, "series": ["The residual resistivity of amorphous Ta–Al–N with Ta:Al about 3:2", "The residual resistivity of amorphous Ta–Al–N with about 10 at.% N"], "method": "The Kubo–Greenwood formula, summed by our own script on the levels and velocities of plane-wave PAW DFT in VASP 6.6.1, in r²SCAN, PBEsol and LDA, all on structures that PBEsol relaxed at 520 eV on 2×2×2 k-points. Each method has one self-consistent run on each cell, on 8 other inequivalent k-points, at 400 eV, with a Gaussian smearing of 0.1 eV and the PBE PAW datasets N, Al and Ta. The runs have no spin, and no moments were tried. A periodic cell conducts perfectly by itself, so each one's conductivity, as a mean over directions, was summed with an added scattering rate η of 0.1 to 0.5 eV (a Lorentzian's half width), and fitted to 1/(ρ + aη) + cη. The result is the cells' mean ρ, and the extrapolation is our own. The atoms are at rest, so it leaves out phonons, as well as grain boundaries, surfaces, spin–orbit coupling and localisation beyond the cell.", "structures found by": "Three glasses of 140 atoms in a cube were quenched on the learned potential PET-MAD-XS, which has no spin, with every mass set to 40 u. Each random packing was held at 4200 K for 4 ps, cooled to 1260 K at a fixed volume, in 20 ps, and then further at zero pressure. The learned potential PET-MAD relaxed its atoms, and PBEsol then relaxed those and its volume. That is a far faster quench than any real one, and a deposited film may be less dense, differently ordered, partly crystalline or of several phases.", "our tests": "We haven't tested the size of the glass's cell, or the speed of its quench.", "lab check": "This method missed its lab check on glasses. r²SCAN (or PBEsol, for one with moments) was off by a factor of 1.5 on average, where our limit for passing is 1.35, against the measured resistivities of 14 amorphous alloys of transition metals with Si, Al or N. It was too low for 12 of them, and sevenfold too low for the richest in Si. It also put two of Ti with Si in the wrong order, among three pairs that differ only in composition. All were of two elements, only one had N, and none had Cu, Ru, Rh, Ir, B, C, O or two transition metals.", "results": {"r²SCAN": {"the residual resistivity, in µΩ·cm": 203, "the same from each cell alone, µΩ·cm": [216, 197, 197], "the same from η of 0.2 to 0.6 eV, µΩ·cm": 201, "states at the Fermi level, per eV and atom": 0.48}, "PBEsol": {"the residual resistivity, in µΩ·cm": 193, "the same from each cell alone, µΩ·cm": [203, 189, 186], "the same from η of 0.2 to 0.6 eV, µΩ·cm": 190, "states at the Fermi level, per eV and atom": 0.53}, "LDA": {"the residual resistivity, in µΩ·cm": 190, "the same from each cell alone, µΩ·cm": [200, 187, 183], "the same from η of 0.2 to 0.6 eV, µΩ·cm": 187, "states at the Fermi level, per eV and atom": 0.53}}, "the methods' range, as % of their mean": 7, "each element's rough share of the states at the Fermi level within the atoms' spheres, in r²SCAN, %": {"Ta": 93, "Al": 5, "N": 2}, "the relaxed cells, in PBEsol": {"density, g/cm³": 11.4, "shortest and typical distance from an atom of the first element to the nearest of the second, Å": {"N–N": [2.52, 3.23], "N–Al": [1.9, 2.98], "N–Ta": [2.02, 2.08], "Al–Al": [2.45, 2.59], "Al–Ta": [2.55, 2.68], "Ta–Ta": [2.53, 2.77]}}, "the first cell": {"vectors, Å": [[13.056, 0.0, 0.0], [0.0, 13.056, 0.0], [0.0, 0.0, 13.056]], "atoms, Å": [["N", 11.5, 11.09, 3.79], ["N", 9.39, 5.02, 2.24], ["N", 11.79, 6.88, 0.85], ["N", 12.91, 7.08, 7.77], ["N", 3.27, 2.6, 3.62], ["N", 3.38, 2.78, 6.24], ["N", 5.79, 4.28, 10.83], ["N", 4.26, 10.92, 3.52], ["N", 0.87, 3.02, 5.32], ["N", 10.03, 3.45, 10.07], ["N", 1.85, 7.7, 3.23], ["N", 2.86, 1.49, 0.7], ["N", 6.32, 6.18, 12.92], ["N", 7.83, 2.37, 8.03], ["Al", 6.85, 12.9, 9.15], ["Al", 0.39, 0.63, 2.94], ["Al", 2.49, 4.29, 10.05], ["Al", 8.75, 11.82, 10.51], ["Al", 5.18, 9.13, 12.48], ["Al", 1.42, 6.02, 6.5], ["Al", 6.0, 11.6, 12.17], ["Al", 4.33, 4.26, 1.22], ["Al", 9.27, 6.97, 2.6], ["Al", 7.02, 11.68, 2.58], ["Al", 10.13, 8.89, 7.39], ["Al", 10.96, 5.25, 3.63], ["Al", 11.08, 11.35, 13.04], ["Al", 2.16, 5.31, 12.8], ["Al", 0.05, 4.33, 11.48], ["Al", 12.86, 0.92, 11.75], ["Al", 6.36, 0.63, 0.96], ["Al", 10.38, 2.74, 4.54], ["Al", 10.87, 9.66, 11.28], ["Al", 1.0, 9.35, 3.85], ["Al", 8.59, 6.66, 9.38], ["Al", 12.44, 4.58, 5.98], ["Al", 6.45, 8.03, 8.35], ["Al", 6.48, 2.8, 2.44], ["Al", 2.13, 10.34, 1.07], ["Al", 6.17, 9.31, 1.85], ["Al", 3.48, 6.12, 8.29], ["Al", 7.78, 1.86, 4.61], ["Al", 10.36, 0.4, 11.69], ["Al", 3.66, 2.05, 10.0], ["Al", 4.54, 12.53, 9.87], ["Al", 2.13, 0.1, 10.62], ["Al", 0.22, 10.49, 7.75], ["Al", 8.7, 0.8, 2.48], ["Al", 4.36, 8.97, 7.13], ["Al", 10.93, 10.89, 8.96], ["Al", 9.76, 4.49, 6.24], ["Al", 1.5, 9.25, 10.41], ["Al", 9.52, 7.53, 11.58], ["Al", 7.02, 0.95, 11.52], ["Al", 8.57, 12.4, 0.25], ["Al", 6.78, 7.8, 10.92], ["Al", 12.8, 2.51, 0.76], ["Al", 4.5, 3.8, 7.53], ["Al", 5.04, 5.26, 3.65], ["Al", 1.97, 6.74, 10.53], ["Al", 8.3, 2.72, 0.07], ["Al", 11.22, 12.47, 6.79], ["Al", 2.11, 9.74, 6.01], ["Al", 2.96, 12.05, 6.13], ["Ta", 11.46, 3.36, 8.36], ["Ta", 12.59, 8.29, 6.12], ["Ta", 8.13, 4.75, 4.07], ["Ta", 2.1, 2.56, 12.17], ["Ta", 0.39, 8.04, 1.58], ["Ta", 2.51, 5.96, 2.36], ["Ta", 2.38, 11.78, 3.36], ["Ta", 12.93, 5.16, 1.21], ["Ta", 6.27, 2.66, 9.45], ["Ta", 10.64, 8.69, 0.84], ["Ta", 7.34, 5.09, 1.43], ["Ta", 0.27, 6.52, 4.06], ["Ta", 1.03, 0.12, 7.77], ["Ta", 4.93, 6.92, 1.28], ["Ta", 8.99, 1.64, 9.73], ["Ta", 5.01, 2.62, 4.94], ["Ta", 0.16, 11.76, 5.12], ["Ta", 10.12, 5.63, 0.28], ["Ta", 4.08, 1.24, 2.3], ["Ta", 6.61, 1.01, 6.81], ["Ta", 11.5, 0.57, 9.15], ["Ta", 12.83, 3.29, 3.49], ["Ta", 4.48, 11.56, 1.48], ["Ta", 3.12, 7.31, 5.0], ["Ta", 4.22, 0.65, 12.41], ["Ta", 3.53, 8.95, 2.78], ["Ta", 8.74, 9.32, 9.54], ["Ta", 7.74, 7.61, 0.56], ["Ta", 1.63, 3.32, 7.32], ["Ta", 11.13, 0.58, 1.26], ["Ta", 3.23, 10.9, 11.67], ["Ta", 2.88, 10.87, 8.68], ["Ta", 10.19, 10.5, 5.29], ["Ta", 8.72, 4.21, 8.66], ["Ta", 12.16, 8.36, 9.33], ["Ta", 8.42, 9.37, 3.44], ["Ta", 5.69, 3.03, 12.43], ["Ta", 12.49, 1.68, 6.07], ["Ta", 2.22, 1.33, 4.97], ["Ta", 5.57, 9.79, 4.64], ["Ta", 5.62, 11.48, 7.07], ["Ta", 0.19, 9.86, 12.54], ["Ta", 4.65, 5.9, 11.61], ["Ta", 7.67, 9.29, 6.27], ["Ta", 12.76, 11.1, 2.13], ["Ta", 8.7, 11.66, 7.7], ["Ta", 0.04, 11.58, 10.33], ["Ta", 2.5, 4.22, 4.69], ["Ta", 6.81, 7.3, 3.83], ["Ta", 9.47, 1.61, 6.89], ["Ta", 7.98, 6.45, 6.78], ["Ta", 0.72, 2.22, 9.55], ["Ta", 8.23, 9.87, 12.35], ["Ta", 1.56, 12.89, 0.51], ["Ta", 3.96, 0.98, 7.43], ["Ta", 10.8, 5.38, 10.43], ["Ta", 7.04, 3.77, 6.58], ["Ta", 2.65, 8.04, 12.76], ["Ta", 10.74, 3.03, 11.98], ["Ta", 6.1, 5.42, 9.09], ["Ta", 11.45, 8.88, 3.48], ["Ta", 10.97, 0.15, 4.11], ["Ta", 5.09, 12.66, 4.53], ["Ta", 0.28, 5.4, 8.91], ["Ta", 7.65, 5.16, 11.62], ["Ta", 6.16, 10.3, 9.72], ["Ta", 2.03, 3.06, 2.01], ["Ta", 1.77, 8.15, 8.07], ["Ta", 5.46, 6.39, 6.19], ["Ta", 9.83, 11.29, 2.43], ["Ta", 9.91, 7.39, 5.16], ["Ta", 12.56, 7.12, 11.93], ["Ta", 4.09, 8.34, 9.96], ["Ta", 7.92, 12.04, 5.06], ["Ta", 10.25, 3.15, 1.91], ["Ta", 10.88, 6.34, 7.78]]}, "run_times": ["melting and quenching, on the learned potential PET-MAD-XS, 3 runs (140 atoms): 770 to 1,113 s each on 4 vCPUs (AMD EPYC, Intel Xeon).", "relaxations with the learned potential PET-MAD, and not DFT, 3 runs (140 atoms): 32 to 41 s each on 4 vCPUs (AMD EPYC).", "PBEsol relaxation, in VASP, 4 runs (140 atoms): 269 to 2,444 s each on 32 vCPUs (AMD EPYC, Intel Xeon).", "r²SCAN single point with optical matrix elements, in VASP, 3 runs (140 atoms): 760 to 900 s each on 32 vCPUs (Intel Xeon).", "PBEsol single point with optical matrix elements, in VASP, 3 runs (140 atoms): 462 to 493 s each on 32 vCPUs (AMD EPYC, Intel Xeon).", "LDA single point with optical matrix elements, in VASP, 3 runs (140 atoms): 379 to 938 s each on 32 vCPUs (AMD EPYC, Intel Xeon)."]}